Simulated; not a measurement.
{"formula": "ZrGeCl6", "space_group": "C2/m", "property": "refractive index and optical absorption", "method": {"name": "r²SCAN+rVV10 by independent particles, moved to HSE06's gap, without excitons, local fields, phonons or spin–orbit coupling", "program": "dft", "known_error": "In our tests on 54 crystals with direct gaps over 1.2 eV, it missed the refractive index measured below the gap by 3% on average, while Abbe numbers were about a quarter too high, and absorption near the edge was often only half the measured."}, "notes": ["Local fields would lower the index and the absorption most for light polarised perpendicular to its layers. In our tests on four layered semiconductors, that index less the one within the layers was 0.2 to 0.6 too high, so a large birefringence may be half the real one, and a small one many times too small or of the wrong sign.", "The onsets share the error of HSE06's gap. In our tests on 31 oxides and halides of Zn, Cd, Ga, In, Ge, Sn or Sb, HSE06's gap was nearly always narrower than the measured one, by 0.55 eV on average.", "Coordinates of k are in the reciprocal axes of the conventional cell.", "The remaining notes are on the crystal's structure and ground state.", "The gap of a halide in r²SCAN+rVV10 is typically 25 to 35% too narrow, by our tests."], "structure": {"cell": {"a": 6.373, "b": 10.812, "c": 6.348, "beta": 107.06}, "sites": [["Zr", "2a", 0, 0, 0], ["Ge", "2d", 0, 0.5, 0.5], ["Cl", "4i", 0.246, 0, 0.7646], ["Cl", "8j", 0.2329, 0.1589, 0.2405]], "relaxed_in": "r²SCAN+rVV10", "starting_structure": "a calculated one from the Alexandria database"}, "values": {"refractive_index_at_long_wavelengths": 2.11, "electronic_permittivity": 4.45, "refractive_index_at_589_nm": 2.22, "refractive_index_at_589_nm_by_polarisation": {"along b": 2.03, "at 35° from c": 2.24, "at 52° from a": 2.38}, "birefringence_at_long_wavelengths": 0.242, "birefringence_at_589_nm": 0.345, "abbe_number": 12, "onset_of_direct_absorption_at_1_per_μm_eV": 3.35, "onset_above_band_gap_eV": 0.09, "onset_of_direct_absorption_at_10_per_μm_eV": 3.38, "direct_absorption_at_589_nm_per_μm": 0, "efficiency_of_an_ideal_solar_cell_0.5_μm_thick_by_direct_absorption_percent": 1.9}, "ground_state": {"method": "r²SCAN+rVV10", "program": "dft", "energy_above_hull_meV_per_atom": 35, "magnetic_order": "none"}, "notes_on_the_results": {"notes": ["Every transition is moved up by 0.67 eV, which makes the least direct gap 3.35 eV, as in HSE06. The band gap in HSE06 is 3.25 eV, and without phonons nothing is absorbed between the two.", "The transition across r²SCAN+rVV10's least direct gap, at the zone-boundary point k = (0.5, 0.5, 0), is allowed: its Kane energy 2|p|²/m is 1.92 eV, as a mean over polarisations.", "Some polarisation reaches 1 per μm at 3.35 eV, and at 4.16 eV all of them do, a spread of 0.81 eV. The first polarisation lies at 47° from a and the last along b, 90° apart.", "Up to 10 eV, the mean ε₂, smoothed by 0.1 eV, has peaks of 3.6 at 3.7 eV, 6.8 at 5.6 eV, 4.7 at 6.9 eV and 4.5 at 7.6 eV."]}, "run_times": {"this_property": ["HSE06 single point with band energies (8 atoms, 45 k-points, bands at 9 k-points): 19 s on 16 vCPUs (Intel Xeon).", "r²SCAN+rVV10 single point with independent-particle optics (8 atoms, 84 k-points, 78 bands, k·p interpolation between the k-points): 57 s on 4 vCPUs (Intel Xeon).", "r²SCAN+rVV10 single point with independent-particle optics (8 atoms, 84 k-points, 1 k-point for the optics, 22 empty bands): 30 s on 4 vCPUs (Intel Xeon).", "Together these used 11 vCPU-minutes."]}}